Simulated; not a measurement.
{"formula": "YAsO4", "space_group": "I4_1/amd", "property": "point defect", "of": {"defect": "Si on As's site"}, "method": {"name": "HSE06 supercell at one k-point, with the atoms held where r²SCAN left them after a search in PBEsol, and corrected for its size", "program": "VASP 6.6.1, with our DFT code for the band gap and the permittivities, and pydefect 0.10.1 for the correction", "known_error": "Only two deep acceptors' levels were checked, which were 0.06 and 0.13 eV deeper than measured; it binds localised holes less deeply than our study in r²SCAN, by up to 2 eV in the widest gaps."}, "notes": ["Charges from +1 to −1 were calculated, in a supercell of 48 atoms whose images lie 9.5 Å apart. There, at one mean-value k-point, away from Γ, VASP relaxed eight defect structures with PBEsol, and then, with r²SCAN, the best at each charge that the defect held. A relaxation stops, often at its first step in the second functional, once it is predicted to gain under 4 meV more in the first or 8 meV in the second, and that gain is counted. One that runs out of steps may have up to 50 meV left. The size correction (after Kumagai and Oba) uses a static permittivity of 8.9 to 10.2 by axis.", "Only the nearest neighbours are listed, so longer bonds may be left out.", "The remaining notes are on the crystal's structure and ground state.", "The gap in r²SCAN is typically 20 to 30% too narrow, by our tests."], "caution": "Some of these results are doubtful; see the notes after them.", "structure": {"origin_choice": 2, "cell": {"a": 7.067, "c": 6.297}, "sites": [["Y", "4a", 0, 0.75, 0.125], ["As", "4b", 0, 0.25, 0.375], ["O", "16h", 0, 0.0686, 0.2008]], "relaxed_in": "r²SCAN", "starting_structure": "a calculated one from the Materials Project"}, "values": {"host_band_gap_eV": 6.11, "stable_charges": [0, -1], "further_charges_may_be_stable": true, "transition_levels": [{"charges": "0/-1", "above_valence_band_eV": 1.19, "below_conduction_band_eV": 4.92}]}, "ground_state": {"method": "r²SCAN", "program": "our DFT code", "energy_above_hull_meV_per_atom": 0, "magnetic_order": "none"}, "notes_on_the_results": {"notes": ["VASP then ran HSE06 on three of the defect's structures and on the perfect cell, with the atoms held. Those are the states that were stable in r²SCAN or might become so, and the hybrid hasn't tested any other charge. The valence-band top is the perfect cell's highest level, moved by r²SCAN's step from its k-point to the true top, and the gap of 6.1 eV is HSE06's by our DFT code.", "As the Fermi level rises through the gap, the defect's charge goes from 0 to −1. (0/−1) lies 1.19 eV above the valence-band top and 4.92 eV below the conduction-band bottom. No positive state was found to be stable in the gap (but no starting structure put a second hole into the first one's distortion).", "Counting from the valence-band top, the study from r²SCAN's energies, in the same gap, has (0/−1) at 1.82 eV. That study's energy at a charge of 0 isn't plain r²SCAN's, whose self-interaction tends to spread a carrier. The trapped hole's energy is taken from its orbital, as calculated in the same structure without that carrier.", "At a charge of −1, it has 4 O at 1.64 Å, where As had 4 O at 1.69 Å. At a charge of 0, with one unpaired electron and 70% of the atoms' spin on one O, it has 4 O at 1.61 to 1.70 Å, where As had 4 O at 1.69 Å.", "With self-interaction taken out, the study in r²SCAN traps a hole 1.82 eV from the valence-band top, at a charge of 0. Methods can differ by half an eV or more on such a carrier, even on one structure.", "HSE06 often makes so wide a gap too narrow, by a few tenths of an eV or, in the widest, by over 2 eV, so levels may lie further from one edge or both than is given, and one just inside the true gap may be missed."]}, "run_times": {"this_property": ["Our DFT code, r²SCAN single point (12 atoms, 4×4×4 k-mesh): 3 s on 4 vCPUs (Intel Xeon 6975P-C).", "Our DFT code, HSE06 single point with band energies (12 atoms, 32 k-points, bands at 2 k-points): 23 s on 16 vCPUs (AMD EPYC).", "Our DFT code, r²SCAN single point with band energies (12 atoms, 5×5×5 k-mesh, bands at 4 k-points): 7 s on 4 vCPUs (AMD EPYC).", "Our DFT code, r²SCAN DFPT Γ-point phonons, permittivity and Born charges with their ground state (12 atoms, 4×4×4 k-mesh, further k-points of its own for the field's response): 17 s on 16 vCPUs (AMD EPYC).", "pydefect, finite-size charge corrections, 16 runs: 2 to 3 s each on 4 vCPUs, summing to 37 s.", "Its runs, timed or not, include those on the perfect crystal, and the semilocal search for the defect's structures."]}}